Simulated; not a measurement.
{"formula": "Li2CaHfF8", "space_group": "I-4", "property": "phonon spectrum", "method": {"name": "harmonic phonons by finite displacements in r²SCAN", "program": "The DFT code for the forces and phonopy 4.13 for the interpolation, with our own scripts for the force constants and sums", "known_error": "In our tests of r²SCAN on insulators without moments, the highest optical frequency at Γ, without any longitudinal shift, was typically 1.3% from the measured one (91 crystals) and the entropy at 298 K 1.2% (62), with nine in ten within about 6 and 4%, but one soft polar mode was 30% too low."}, "notes": ["The force constants are from frozen waves at 4 distinct wavevectors, on a superlattice that is at least 10 Å across.", "The LO–TO splitting is from Born charges and ε∞ found by perturbation theory with r²SCAN.", "The optical frequencies at Γ are without the shift of the longitudinal modes.", "The sums over the modes are given whether or not the crystal survives to each temperature, and leave out anharmonicity and thermal expansion.", "An instability between the calculated wavevectors could be missed, as could a weak one to a uniform strain.", "The Debye temperature is that of a Debye spectrum with the same mean frequency, and can lie far from the usual one, which rests on the sound waves.", "The dispersion's lines are in the reciprocal axes of the conventional cell, and run from Γ up to the wave that doubles the primitive cell. A point with * is interpolated, which is least sure for the lowest branches, and can make a real mode imaginary. At ζ = 0 the longitudinal modes have their shift for that direction.", "Wavevectors q are in the reciprocal axes of the conventional cell.", "The values leave out spin–orbit coupling.", "The remaining notes are on the crystal's structure and ground state.", "The gap of a halide in r²SCAN is typically 25 to 35% too narrow, by our tests."], "structure": {"cell": {"a": 5.089, "c": 10.495}, "sites": [["Li", "2a", 0, 0, 0], ["Li", "2c", 0, 0.5, 0.25], ["Ca", "2b", 0, 0, 0.5], ["Hf", "2d", 0, 0.5, 0.75], ["F", "8g", 0.1468, 0.2874, 0.9112], ["F", "8g", 0.1843, 0.7856, 0.3203]], "relaxed_in": "r²SCAN", "starting_structure": "a measured one from the Crystallography Open Database"}, "values": {"has_imaginary_modes": false, "highest_frequency_cm-1": 603, "optical_frequencies_at_gamma_cm-1": [120, 120, 158, 174, 181, 181, 210, 211, 211, 225, 251, 273, 292, 292, 314, 344, 344, 349, 363, 363, 367, 377, 378, 404, 407, 407, 429, 446, 449, 449, 490, 490, 532], "highest_longitudinal_frequency_at_gamma_cm-1": 602, "frequencies_at_zone_boundary_cm-1": {"q = (1/2, 0, 1/2)": [54, 75, 102, 109, 141, 150, 172, 190, 190, 208, 222, 232, 239, 250, 270, 288, 301, 311, 321, 330, 346, 350, 359, 378, 382, 400, 402, 405, 421, 440, 456, 459, 476, 487, 512, 594], "q = (0, 0, 1)": [63, 63, 98, 98, 128, 157, 159, 159, 200, 200, 209, 233, 237, 244, 267, 291, 293, 293, 326, 326, 337, 365, 380, 380, 391, 409, 409, 409, 424, 461, 461, 466, 491, 491, 512, 559], "q = (1/2, 1/2, 0)": [69, 85, 89, 125, 126, 144, 152, 167, 205, 207, 216, 231, 241, 257, 278, 293, 303, 310, 321, 331, 346, 353, 365, 385, 385, 396, 405, 413, 434, 434, 440, 463, 484, 492, 506, 557]}, "dispersion_cm-1": {"(ζ, 0, 0)": {"ζ = 0": [0, 0, 0, 120, 133, 158, 174, 181, 196, 210, 211, 214, 225, 251, 273, 292, 306, 314, 344, 349, 360, 363, 367, 375, 377, 378, 404, 407, 413, 429, 446, 449, 484, 490, 532, 602], "ζ = 1/2*": [53, 77, 97, 113, 133, 145, 181, 188, 195, 207, 224, 231, 242, 254, 259, 289, 296, 309, 320, 337, 349, 354, 360, 374, 380, 389, 403, 413, 430, 432, 457, 460, 477, 483, 515, 595], "ζ = 1": [63, 63, 98, 98, 128, 157, 159, 159, 200, 200, 209, 233, 237, 244, 267, 291, 293, 293, 326, 326, 337, 365, 380, 380, 391, 409, 409, 409, 424, 461, 461, 466, 491, 491, 512, 559]}, "(ζ, ζ, 0)": {"ζ = 0": [0, 0, 0, 120, 133, 158, 174, 181, 196, 210, 211, 214, 225, 251, 273, 292, 306, 314, 344, 349, 360, 363, 367, 375, 377, 378, 404, 407, 413, 429, 446, 449, 484, 490, 532, 602], "ζ = 1/4*": [55, 59, 80, 125, 138, 148, 160, 177, 202, 214, 220, 225, 230, 252, 269, 297, 299, 317, 331, 335, 337, 357, 367, 374, 375, 391, 409, 415, 421, 434, 449, 464, 468, 489, 517, 592], "ζ = 1/2": [69, 85, 89, 125, 126, 144, 152, 167, 205, 207, 216, 231, 241, 257, 278, 293, 303, 310, 321, 331, 346, 353, 365, 385, 385, 396, 405, 413, 434, 434, 440, 463, 484, 492, 506, 557]}, "(0, 0, ζ)": {"ζ = 0": [0, 0, 0, 120, 120, 158, 177, 181, 181, 211, 211, 215, 225, 271, 292, 292, 293, 314, 344, 344, 355, 363, 363, 376, 378, 404, 407, 407, 418, 443, 449, 449, 490, 490, 532, 556], "ζ = 1/2*": [45, 45, 87, 108, 108, 156, 176, 176, 193, 200, 200, 218, 233, 260, 281, 295, 295, 317, 324, 331, 331, 370, 374, 374, 397, 405, 407, 407, 421, 451, 456, 456, 490, 490, 523, 558], "ζ = 1": [63, 63, 98, 98, 128, 157, 159, 159, 200, 200, 209, 233, 237, 244, 267, 291, 293, 293, 326, 326, 337, 365, 380, 380, 391, 409, 409, 409, 424, 461, 461, 466, 491, 491, 512, 559]}}, "density_of_states": {"bin_width_cm-1": 40, "percent_of_modes": [0, 5, 6, 7, 7, 12, 6, 9, 9, 11, 11, 8, 6, 1, 3, 0]}, "mean_frequency_cm-1": 306, "mean_frequency_by_element_cm-1": {"Li": 400, "Ca": 239, "Hf": 168, "F": 308}, "debye_temperature_of_the_mean_frequency_K": 586, "widest_gap_cm-1": 24, "branch_groups": [{"branches": 35, "range_cm-1": [0, 532], "kinetic_energy_percent": {"F": 67, "Li": 16}}, {"branches": 1, "range_cm-1": [556, 603], "kinetic_energy_percent": {"F": 60, "Li": 36}}], "zero_point_energy_meV_per_atom": 56.9, "vibrational_free_energy_meV_per_atom": {"50 K": 57, "100 K": 55, "200 K": 46, "298 K": 28, "600 K": -64, "1000 K": -244}, "vibrational_entropy_J_per_K_mol_atoms": {"50 K": 1.3, "100 K": 4.9, "200 K": 13.5, "298 K": 21.0, "600 K": 36.6, "1000 K": 48.9}, "isochoric_heat_capacity_J_per_K_mol_atoms": {"50 K": 2.8, "100 K": 8.2, "200 K": 16.7, "298 K": 20.5, "600 K": 23.7, "1000 K": 24.5}, "isochoric_specific_heat_at_298_K_J_per_g_K": 0.639, "mean_on_site_force_constant_N_per_m": {"Li": 70, "Ca": 156, "Hf": 460, "F": 124}, "rms_displacement_along_one_axis_at_298_K_Å": {"Li": 0.115, "Ca": 0.086, "Hf": 0.075, "F": 0.107}, "rms_displacement_along_one_axis_at_0_K_Å": {"Li": 0.083, "Ca": 0.047, "Hf": 0.03, "F": 0.062}, "rms_displacement_by_axis_at_298_K_Å": {"Li": {"c": 0.131, "perpendicular to c": 0.106}, "Ca": {"c": 0.079, "perpendicular to c": 0.09}, "Hf": {"c": 0.07, "perpendicular to c": 0.077}, "F": {"c": 0.105, "perpendicular to c": 0.109}}}, "ground_state": {"method": "r²SCAN", "program": "dft", "energy_above_hull_meV_per_atom": 0, "magnetic_order": "none"}, "notes_on_the_results": {"notes": ["The zone's boundary is listed only where a wave doubles the cell. The softest mode there has 47% of its kinetic energy on Hf and 45% on F, and moves the atoms mostly perpendicular to c. F moves furthest."]}, "run_times": {"this_property": ["r²SCAN single point, 21 runs (12 atoms, 128 k-points): 13 to 30 s each on 4 vCPUs (AMD EPYC), summing to 8.3 min.", "r²SCAN single point, 64 runs (24 atoms, 64 k-points): 10 to 24 s each on 16 vCPUs, summing to 18 min.", "r²SCAN DFPT permittivity and Born charges with their ground state (12 atoms, 75 k-points, further k-points of its own for the field's response): 7 s on 16 vCPUs (AMD EPYC).", "phonopy, phonon spectrum and thermal properties from given force constants (12 atoms): 6 s on 4 vCPUs (AMD EPYC).", "phonopy, phonon density of states from given force constants (12 atoms): 4 s on 4 vCPUs (AMD EPYC).", "phonopy, phonon dispersion from given force constants (12 atoms): 2 s on 4 vCPUs (AMD EPYC).", "Together these used 5.4 vCPU-hours."]}}